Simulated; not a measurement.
{"formula": "ZrTa2Mn9", "space_group": "R-3m", "property": "magnetic moments under pressure", "method": {"name": "r²SCAN, from cells of slightly less and more volume with the shape and atoms relaxed, at 0 K", "program": "dft", "known_error": "In our tests of r²SCAN on three strongly magnetic metals, the net moment's fall with pressure was within 12% of the measured one in two of them, but three times too small in YFe₂, and in 29 crystals whose d ln m/d ln V was 1 or more, another meta-GGA found no magnetic order in half, and typically differed by a factor of two in the rest."}, "notes": ["r²SCAN can give V, Cr or Mn moments that are too large, or that the real metal lacks, and may then make it far too soft. In one test, on ten metals in which a third or more of the atoms were of those elements and had at least 1 μB, three bulk moduli were 24 to 43% below the measured ones, and the rest within 18%.", "The values leave out spin–orbit coupling.", "The remaining notes are on the crystal's structure and ground state.", "r²SCAN can give a metal moments that are too large, or that the real one lacks, and can choose the wrong order.", "r²SCAN's large moments on Mn made several metals' volumes over 5% too large in our tests."], "caution": "The crystal's structure or ground state is in some doubt; see the notes after the results.", "structure": {"cell": {"a": 5.018, "c": 24.196}, "sites": [["Zr", "3a", 0, 0, 0], ["Ta", "6c", 0, 0, 0.1421], ["Mn", "3b", 0, 0, 0.5], ["Mn", "6c", 0, 0, 0.3369], ["Mn", "18h", 0.1617, 0.8383, 0.2469]], "relaxed_in": "r²SCAN", "starting_structure": "a calculated one from the Alexandria database"}, "values": {"log_moment_slope_with_log_volume": 1.76, "hydrostatic_bulk_modulus_GPa": 89.8}, "ground_state": {"method": "r²SCAN", "program": "dft", "energy_above_hull_meV_per_atom": 66, "magnetic_order": "antiferromagnetic"}, "notes_on_the_results": {"notes": ["With 2% less and more volume (steps of 0.02 in ln V), and the shape and atoms relaxed, in the same magnetic order, the pressure changes by +1.85 and −1.74 GPa, which is a bulk modulus of 89.8 GPa. Each 1% of volume changes a by 0.35% and c by 0.31%.", "The integral of the spin density's size, which is 2.43 μB per atom, changes by −3.63% when squeezed and by +3.40% when stretched, so d ln m/d ln V is 1.76.", "The remaining notes are on the crystal's structure and ground state.", "In its magnetic order, a distortion strains the crystal by up to 1.2% and shifts atoms by up to 0.08 Å, which is averaged out in the structure that is given."]}, "run_times": {"this_property": ["r²SCAN relaxation in a fixed cell, 7 runs (24 atoms, 270 k-points, spin-polarised): from 2.0 min (2 steps) to 5.5 min (7 steps) on 16 vCPUs (AMD EPYC), summing to 25 min."]}}